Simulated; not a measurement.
{"formula": "Rh3Zn7", "space_group": "C2/m", "property": "optical response and colour of a metal", "method": {"name": "r²SCAN", "program": "dft", "known_error": "In our tests on 21 metals, its reflectance near 633 nm missed the measured one by 4 percentage points in the median, but by 19 to 28 in copper, TiN and AuAl₂, and in an earlier test by 38 in VN."}, "notes": ["The spectrum is that of independent particles, without local fields or spin–orbit coupling. The free electrons' damping isn't calculated, but taken as 0.1 eV. The transitions between bands are smeared by 0.1 eV, and their lifetimes, which would smooth peaks and dips, are left out.", "A reflectance is a flat surface's at normal incidence, and the colour is that of its mirror reflection in daylight. They and ε are means over polarisations. The film is free-standing and has that mean ε, and the sunlight is AM1.5G. The sphere is far smaller than the wavelength, and a value for a range is a mean over photon energy. The dip is the lowest clear local minimum from 390 to 750 nm, and its place is only rough.", "The lowest plasmon is taken as the first energy at which ε₁ rises through zero with an ε₂ under 2, or under 5 if that zero is sharp. The strongest peak of energy loss can lie far higher. Over 8 eV ε₁ often grazes zero, so the plasmon can be many eV wide, and another zero could have counted. Its energy hasn't been tested against measurement."], "structure": {"cell": {"a": 13.651, "b": 3.844, "c": 5.253, "beta": 101.72}, "sites": [["Rh", "2a", 0, 0, 0], ["Rh", "4i", 0.1883, 0, 0.6118], ["Zn", "2c", 0, 0, 0.5], ["Zn", "4i", 0.2042, 0, 0.1212], ["Zn", "4i", 0.3912, 0, 0.6926], ["Zn", "4i", 0.4019, 0, 0.189]], "relaxed_in": "r²SCAN", "starting_structure": "a calculated one from the Alexandria database"}, "values": {"unscreened_plasma_energy_of_free_electrons_eV": 4.87, "least_unscreened_plasma_energy_over_polarisations_eV": 3.86, "polarisation_of_plasmon_and_onset": "in the direction in which the crystal conducts best", "lowest_plasmon_eV": 15.03, "interband_onset_eV": null, "reflectance_percent": {"450 nm": 41, "550 nm": 48, "633 nm": 54, "650 nm": 55}, "permittivity_at_633_nm": {"ε1": -3.8, "ε2": 13}, "dip_in_reflectance": {"wavelength_nm": 400, "reflectance_percent": 38}, "interband_ε2": {"0.5 eV": 49, "0.75 eV": 32, "1 eV": 32, "1.25 eV": 27, "1.5 eV": 22, "2 eV": 13, "3 eV": 9.5, "5 eV": 8.4}, "plasmonic_quality_−ε1/ε2_at_633_nm": 0.29, "colour_CIELAB": {"L*": 75, "a*": 1, "b*": 8, "C*": 8}, "sunlight_absorbed_by_an_opaque_piece_percent": 42, "daylight_through_a_10_nm_film_percent": 34, "width_of_hyperbolic_range_eV": 0.0, "absorption_of_a_small_sphere_in_water_um2_per_um3": {"400 to 700 nm": 20, "700 to 1350 nm": 5.8}, "mean_interband_ε2_from_800_to_2500_nm": 31}, "ground_state": {"method": "r²SCAN", "program": "dft", "energy_above_hull_meV_per_atom": 14, "magnetic_order": "none"}, "notes_on_the_results": {"notes": ["The free electrons' plasma energy is 4.87 eV (5.7 at 32° from a, 4.9 along b and 3.9 at 20° from c). The plasmon is given for light polarised in the direction in which the crystal conducts best. That polarisation's ε₁ first rises through zero at 3.03 eV, but with an ε₂ of 10 that is too damped to count as a plasmon. The lowest zero that is sharp, or has little loss, is the plasmon at 15.03 eV.", "Up to 8 eV, the mean ε₂ of the transitions between bands has a local peak of 16 at 4.4 eV. For light polarised in the direction in which the crystal conducts best, the ε₂ of the transitions between bands is already over 1 at 0.3 eV, the lowest energy that is looked at, so no onset is given. A clear window, in which it stays under 1 just above the plasmon, is looked for only where the plasmon lies under 5 eV.", "At 633 nm, by axis, ε is −6.3 + 14i at 31° from c, −5.7 + 14i along b and 0.44 + 12i at 19° from a. Depending on the polarisation, the reflectance runs from 45 to 58%, a contrast of 13 points.", "The absorption of a small sphere of it in water has no strong, clear peak between 0.5 and 5 eV, but rises to 63 μm² per μm³ by 5 eV. The sphere's plasmon needs ε₁ near −3.5 and a small ε₂.", "From 1.93 eV to 3.04 eV, ε₁ is negative for one polarisation and positive for another, and that is the widest of several such stretches. But to count as hyperbolic it has to be larger in size than ε₂ in both, and no such range is 0.05 eV wide. Within that stretch it comes nearest at 2.46 eV, where ε is −2.9 + 13i at 44° from a and 2.3 + 11i at 32° from c."]}, "run_times": {"this_property": ["r²SCAN single point with independent-particle optics (10 atoms, 450 k-points, 127 bands, k·p interpolation between the k-points): 3.5 min on 4 vCPUs (AMD EPYC)."]}}